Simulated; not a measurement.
{"formula": "ScZr2Ir", "space_group": "Immm", "property": "orbital make-up of the electronic states", "method": {"name": "r²SCAN, with Löwdin's projections of the states", "program": "our DFT code", "known_error": "In our tests on 61 crystals, our DFT code and VASP agreed within 0.05 eV on a centre and 1 point on a share nine times in ten, but another choice of orbitals often changes a share by 10 to 60% of itself, and typically moves a centre by 0.1 eV, or by 0.3 for an early metal's d and 0.7 for a metal's p."}, "notes": ["Our DFT code projects the states on free atoms' orbitals, made orthogonal by Löwdin's method, and our own script averages over energy, so counts and shares are approximate.", "A shell's centre is the mean energy of the middle 80% of its filled states, over all its element's atoms, and its marks are the means around their 10% and 90% points. Its count includes its share of the bonds, so a formally empty shell has one too.", "Energies are from the Fermi level, and states are counted down to −12 eV, or −17 for Sc 3d and Zr 4d. A shell may have gaps between its marks, so its centre is a mean and needn't be a level. Weight in a distant band can pull a mark far out, and the centre too.", "Densities of states are of both spins, and are converged to about 5%, except beside narrow peaks and in dips. Those at the Fermi level are averaged over about 0.1 eV, so beside a steep edge they take in its tail.", "The rest of the states lies in shells that aren't named, such as most elements' outer s, or in no orbital, as between the atoms. Most metals' empty p shells aren't projected on, so their neighbours' counts and shares take in part of that weight.", "The d shell of Sc is wide enough to take in part of the neighbours' states, so its weight in the filled states and at the Fermi level can be too high.", "These states are calculated without spin–orbit coupling, which would split Ir 5d."], "structure": {"cell": {"a": 3.415, "b": 4.835, "c": 9.859}, "sites": [["Sc", "2a", 0, 0, 0], ["Zr", "4j", 0.5, 0, 0.2841], ["Ir", "2c", 0.5, 0.5, 0]], "relaxed_in": "r²SCAN", "starting_structure": "a calculated one from the Alexandria database"}, "values": {"filled_shells": {"Sc 3d": {"electrons_per_atom": 1.7, "centre_eV": -1.93, "lower_mark_eV": -4.0, "upper_mark_eV": -0.4}, "Zr 4d": {"electrons_per_atom": 3.2, "centre_eV": -2.01, "lower_mark_eV": -4.1, "upper_mark_eV": -0.4}, "Ir 5d": {"electrons_per_atom": 8.0, "centre_eV": -3.25, "lower_mark_eV": -4.1, "upper_mark_eV": -1.9}}, "states_at_the_fermi_level_per_eV_per_atom": 0.75, "mean_states_per_eV_per_atom_in_ranges_from_the_fermi_level": {"−1.5 to 0 eV": 0.77, "−0.3 to 0 eV": 0.71, "0 to 0.3 eV": 0.89, "0 to 1.5 eV": 1.11}, "shares_at_the_fermi_level_percent": {"Zr 4d": 55, "Sc 3d": 17, "Ir 5d": 11, "the rest": 16}, "states_at_the_fermi_level_per_eV_per_atom_of_its_element": {"Sc 3d": 0.52, "Zr 4d": 0.83, "Ir 5d": 0.34}}, "ground_state": {"method": "r²SCAN", "program": "our DFT code", "energy_above_hull_meV_per_atom": 86, "magnetic_order": "none"}, "notes_on_the_results": {"notes": ["Within 1.5 eV of the Fermi level the density of states, per eV and atom and averaged over about 0.1 eV, is highest (1.83) at the upper end of that range. Within 1.5 eV of the Fermi level it is lowest (0.57) at −1.05 eV."]}, "run_times": {"this_property": ["Our DFT code, r²SCAN single point with density of states (4 atoms, 11×11×11 k-mesh, 20×20×20 k-mesh for the density of states): 15 s on 16 vCPUs (AMD EPYC)."]}}